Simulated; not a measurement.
{"formula": "SbP5", "space_group": "Cm", "property": "electronic permittivity and Born charges", "method": {"name": "HSE06 perturbation theory, with the ions held, on the structure from r²SCAN+rVV10", "program": "dft", "known_error": "In our tests of HSE06 on 19 crystals without moments, the electronic permittivity was typically 2% from the measured one, and at worst 35% too low."}, "notes": ["The indices and the reflectance, at normal incidence, hold well below the gap and above the vibrations, and the polarisability is by Clausius and Mossotti's relation. A single permittivity is a mean over directions, and the single index and the reflectance follow from the mean electronic permittivity. The principal indices are listed lowest first, and the birefringence is their spread.", "Tensors have x along a and y in the plane of a and b, and a Born tensor is that of the atom at its site's listed position, with a row for each direction of the field. An element's sites are numbered in the structure's order.", "The structure's stability wasn't tested in HSE06.", "The values leave out spin–orbit coupling.", "The remaining notes are on the crystal's structure and ground state.", "Without spin–orbit coupling, a narrow gap in r²SCAN+rVV10 of a compound of Sb, Te, Hg or Tl can be too wide as well as too narrow."], "caution": "Some of these results are doubtful; see the notes after them.", "values": {"electronic_permittivity": 11.0, "refractive_index": 3.31, "principal_refractive_indices": [2.989, 3.426, 3.505], "birefringence": 0.516, "reflectance_below_the_gap": 0.288, "electronic_polarisability_Å3_per_formula_unit": 25.6, "electronic_permittivity_tensor": [[11.9, 0, -1.0], [0, 11.7, 0], [-1.0, 0, 9.27]], "born_charges_e": [{"site": "Sb", "mean": 1.25, "tensor": [[1.4, 0, 0.57], [0, 1.63, 0], [0.17, 0, 0.73]]}, {"site": "P1", "mean": -0.23, "tensor": [[-0.15, 0, -0.45], [0, -0.23, 0], [0.35, 0, -0.3]]}, {"site": "P2", "mean": 0.15, "tensor": [[0.17, 0, -0.32], [0, -0.01, 0], [-0.1, 0, 0.28]]}, {"site": "P3", "mean": -0.83, "tensor": [[-0.86, 0, 0.08], [0, -1.37, 0], [-0.22, 0, -0.26]]}, {"site": "P4", "mean": -0.18, "tensor": [[-0.33, 0, 0.02], [0, -0.01, 0], [-0.37, 0, -0.22]]}, {"site": "P5", "mean": -0.16, "tensor": [[-0.23, 0, 0.11], [0, -0.02, 0], [0.17, 0, -0.24]]}]}, "structure": {"cell": {"a": 14.8, "b": 3.424, "c": 6.006, "beta": 113.41}, "sites": [["Sb", "2a", 0, 0, 0], ["P", "2a", 0.0287, 0, 0.5974], ["P", "2a", 0.32, 0, 0.1158], ["P", "2a", 0.3652, 0, 0.8025], ["P", "2a", 0.633, 0, 0.6382], ["P", "2a", 0.7139, 0, 0.0394]], "relaxed_in": "r²SCAN+rVV10", "starting_structure": "a calculated one from the Alexandria database"}, "ground_state": {"method": "r²SCAN+rVV10", "program": "dft", "energy_above_hull_meV_per_atom": 100, "magnetic_order": "none"}, "notes_on_the_results": {"notes": ["Those differ slightly, which adds to the error of any difference between the runs, and can by itself fail a check.", "The field's k-mesh was a little too coarse. So HSE06's response is corrected by two thirds of the change that r²SCAN shows from that mesh to a converged one, since HSE06's electronic permittivity changed by about that share in our tests. Uncorrected, the mean electronic permittivity is 10.77.", "Light that passes straight through the layers has indices of 3.426 and 3.441, which differ by 0.015.", "Where the gap without exact exchange is narrow or closed, as it is here, HSE06's electronic permittivity can be far off."]}, "run_times": {"this_property": ["HSE06 single point (6 atoms, 60 k-points): 11 s on 16 vCPUs (Intel Xeon).", "HSE06 DFPT permittivity and Born charges with their ground state (6 atoms, 60 k-points): 14 min on 16 vCPUs (Intel Xeon).", "HSE06 DFPT permittivity and Born charges with their ground state (6 atoms, 270 k-points): 35 min on 32 vCPUs (Intel Xeon).", "r²SCAN DFPT permittivity and Born charges with their ground state (6 atoms, 60 k-points): 72 s on 4 vCPUs (Intel Xeon).", "r²SCAN DFPT permittivity and Born charges with their ground state (6 atoms, 270 k-points): 2.0 min on 16 vCPUs (Intel Xeon).", "r²SCAN DFPT permittivity and Born charges with their ground state (6 atoms, 200 k-points, 720-point k-mesh for the density and further k-points of its own for the field's response): 58 s on 16 vCPUs (AMD EPYC).", "Together these used 23 vCPU-hours."]}}